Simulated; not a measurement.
{"formula": "CeAg2UO2Se2", "space_group": "P4mm", "property": "electric field gradients and quadrupole couplings", "method": {"name": "r²SCAN", "program": "dft", "known_error": "In our tests on 74 crystals, none a known magnet or with a U, 83 quadrupole couplings lay typically 10% from the measured ones, but small ones can be far off, and in four salts with nearly degenerate d orbitals Fe's Mössbauer splittings were mostly 1.6 to 3 times too large."}, "notes": ["The gradients are for atoms at rest. Vzz is the tensor's principal value of largest size. A coupling is the size of eQVzz/h, for the isotope's tabulated quadrupole moment Q (Stone, IAEA, INDC(NDS)-0833, 2021). A site's number counts its element's sites in the structure's order.", "Spin–orbit coupling is left out, which can move the gradients at and beside Ce and U. In our tests it moved some heavy elements' by next to nothing, and Bi's in Bi₂Se₃ by over half.", "The remaining notes are on the crystal's structure and ground state.", "r²SCAN leaves the 4f electron of trivalent Ce at the Fermi level, which can make an insulator a metal. A partly filled 4f shell has several states in r²SCAN, and a calculation can end in one that is up to 0.1 eV per atom above the lowest.", "A partly filled 5f shell has several states in r²SCAN, and a calculation can end in one that is up to 0.1 eV per atom above the lowest, with another gap and another ranking of the magnetic orders.", "The ground state's moments on uranium are the spins alone, without the orbital moments that spin–orbit coupling brings. The real moments on uranium, and their order, may be quite different, or they may vanish.", "r²SCAN puts the filled 5f levels of uranium too high and the empty ones too low, which can close a gap, and then makes its magnetic order unreliable.", "r²SCAN can give a metal moments that are too large, or that the real one lacks, and can choose the wrong order."], "caution": "Some of these results are doubtful; see the notes after them.", "values": {"sites": {"Ag": {"Vzz_1e21_V_per_m2": -1.84, "asymmetry": 0.46}, "Ce": {"Vzz_1e21_V_per_m2": null}, "U": {"Vzz_1e21_V_per_m2": null}, "O": {"Vzz_1e21_V_per_m2": -0.48, "asymmetry": 0.29, "Vzz_axis": "at right angles to c", "isotope": "17O", "quadrupole_coupling_size_MHz": 0.296, "highest_NQR_line_MHz": 0.087}, "Se1": {"Vzz_1e21_V_per_m2": 10.6, "asymmetry": 0.06}, "Se2": {"Vzz_1e21_V_per_m2": 10.1, "asymmetry": 0.1}}}, "structure": {"cell": {"a": 4.041, "c": 9.454}, "sites": [["Ag", "2c", 0.5, 0, 0], ["Ce", "1a", 0, 0, 0.3719], ["U", "1b", 0.5, 0.5, 0.6323], ["O", "2c", 0.5, 0, 0.5067], ["Se", "1a", 0, 0, 0.797], ["Se", "1b", 0.5, 0.5, 0.2071]], "relaxed_in": "r²SCAN", "starting_structure": "a calculated one from the Open Quantum Materials Database"}, "ground_state": {"method": "r²SCAN", "program": "dft", "energy_above_hull_meV_per_atom": 114, "magnetic_order": "ferromagnetic", "kind_of_order_is_decided_in_this_method": false}, "notes_on_the_results": {"notes": ["In 10²¹ V/m², Vzz comes out as +6.15 (asymmetry 0.16) at Ce and +26.5 (asymmetry 0.00) at U. That isn't given as a value, since the f shell may be partly filled, and this calculation can't be relied on for which of its orbitals are filled.", "By Löwdin's projections, O's p orbital along the axis of Vzz holds 1.62 electrons, and the two across it 1.62 each on average. These counts move charge from anions to cations, so they compare only between sites with like neighbours, and to about 0.03 electron. In our tests an imbalance of under 0.2 electron followed the gradient poorly.", "At Ag, Se1 and Se2, a coarser mesh of k-points may change the gradient by up to a quarter, or by 0.04 × 10²¹ V/m² where it is small.", "The gradients are those of the magnetic state, whose order, uneven filling of the orbitals or slight distortion can give a site a gradient or an asymmetry that the structure's symmetry forbids. Where it makes a site's atoms differ, the largest is given. Vzz runs from −0.48 to −0.39 at O. An NQR line leaves out the hyperfine field of that order, which would split it.", "The remaining notes are on the crystal's structure and ground state.", "The magnetic order is undecided, since an order that lay near or below parallel spins in rougher runs has no final run on this structure.", "A distortion to a lower symmetry strains the crystal by up to 0.3% and shifts atoms by up to 0.02 Å, which is averaged out in the structure that is given.", "Spin–orbit coupling takes the ground state's density of states at the Fermi level from 0.24 to 0.13 per eV per atom."]}, "run_times": {"this_property": ["r²SCAN single point with electric field gradients, 2 runs (16 atoms, spin-polarised): 8.2 min (300 k-points) and 21 min (600 k-points) on 32 vCPUs (Intel Xeon).", "r²SCAN single point (16 atoms, 288 k-points, spin-polarised): 13 min on 16 vCPUs (Intel Xeon).", "Together these used 19 vCPU-hours."]}}